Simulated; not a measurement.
{"what": "the Cl 2p, Ti 2p and O 1s XPS lines at a defect", "defect": "Cl in place of N", "place": "in the electrode's outer plane at interface 1", "stack": "monoclinic ZrO₂(010) between TiN(001) electrodes with 5.5 more O per nm²", "series": ["XPS lines: The electrode's outermost N site at interface 1, in a stack of monoclinic ZrO₂(010) between TiN(001) electrodes with 5.5 more O per nm², by what takes it"], "model": "The clean cell has 300 atoms and an area of 108 Å², with sides of 10.7 and 10.8 Å. It repeats the electrode and the oxide with no vacuum, so it's a shorted capacitor with two interfaces, whose outer planes of metal are 22.0 Å apart. The electrode is 5 atomic planes of rock-salt TiN(001). It's strained by +3.3% and −2.3% in the plane, to fit the oxide, which has r²SCAN's lattice. The oxide has 6 O atoms beyond its formula for each interface. From interface 1 to 2, its planes of 8 cations have 14, 16, 16, 16, 16, 16, 16 and 14 O atoms before, between and after them. The learned potential PET-MAD annealed its faces from 2200 K, with springs that kept the electrode whole and the layers from mixing. r²SCAN took the lowest of 3 such stacks, tried 14 local disturbances on it (none of the last round lowered it by over 0.06 eV), and relaxed its atoms and period. It is one model, and a real interface has many structures.", "method": "XPS binding energies by ΔSCF in VASP 6.6.1, with plane waves to 420 eV and PAW potentials, in the meta-GGA r²SCAN, the meta-GGA LAK and the GGA PBEsol, each self-consistent. A binding energy is the total energy with one core electron taken from one atom, less the ground state's, with the atoms held. The valence electrons relax about the hole. The hole is spherical and has no spin, and the other core electrons are frozen, so there are no multiplets, spin–orbit splittings, satellites or widths. The structures were relaxed beforehand in our DFT code's r²SCAN. The runs have the one k-point (¼, ¼, 0), 0.2 eV of Gaussian smearing and no spin. The electron goes to the Fermi level, so the cell stays neutral. The hole's periodic images are removed by this study's own model of a Gaussian charge between grounded plates, with the oxide's calculated optical permittivity. The metal's electrons screen the hole, partly on its own atom, whose gain is counted in the bands within about 1 eV of the Fermi level. Holes are made only in the metal and within about 5.5 Å of it, since in so small a cell a further one and its images can pull the oxide's conduction band down to the Fermi level. The defect has the lowest form that a search found near its site, from starts that were built by rule or proposed by learned potentials. It's named as it was built, and its bonds show what it became. Only a few of the added and near atoms have a hole. Most near ones were picked for a bond to an added atom or for the largest change of their potential in our DFT code, so they aren't typical. The Fermi level sets its charge. Its own images are removed by that model too, with the static permittivity and a charge that is fitted to the far atoms' levels. The PAW files are Cl_GW, N, O, Ti_sv and Zr_sv. Where mixing didn't settle, a run went on by direct minimisation, and any error from FEXCP is that first try's.", "known_errors": "Against measurements, this study's HSE06 values (r²SCAN's at metals) were off on average by 0.32 eV (28.4%) in 55 shifts of atoms at interfaces or defects (with the right sign in 50 of the 51 of 0.3 eV or more), 0.33 eV (12.1%) in 16 shifts between layers (with the right sign in 16 of the 16 of 0.3 eV or more) and 0.42 eV (42% of a typical shift of 1 eV) in 38 lines counted from another element's or from a metal's Fermi level. Our marks are 25% with nine right signs in ten for each of the first two groups, and 0.5 eV for the third. By those, the first misses. Without GeO₂'s values, whose miss led us to change Ge's PAW file, the first group was 0.29 eV (26.6%) off, and the first misses. 49 more measured values have no calculated one. A measured peak's assignment to a bonding is itself often inferred, and some were measured on another shell, as Ga's and Ge's 3d. Of the shifts in the first two groups, O's 12 were 0.50 eV (32.1%) off. As a test of the frozen core, HSE06's shifts between gas molecules were set against all-electron ΔSCF in PySCF: Cl 2p was, on average over 2 shifts, 0.04 eV (4%) too large; Ti 2p was, in one shift, 0.29 eV (7%) too large; O 1s was, on average over 15 shifts, 0.02 eV (1%) off. The oxide's binding energies include this model's interface dipole, and are probably too high: against 18 measurements, such stacks' barriers for electrons in our DFT code's HSE06 were 0.8 eV off on average (25%) with oxidised interfaces and 1.3 eV (42%) with stoichiometric ones, mostly too low. In r²SCAN, in two stacks on Ru, a 4 × 4 mesh of k-points lowered the metal's line by 0.12 to 0.13 eV, which can be most of a metal atom's shift, and six of the oxide's by up to 0.06 eV (6% of a shift of 1 eV). In four stacks, twice the area moved eight of the oxide's lines by −0.07 to +0.12 eV. It raised most those whose hole draws part of an electron into the oxide, as happens where the barrier is low. ", "conventions": "A shift is positive where the binding energy is higher, and counts from a layer's mean line in the clean stack: Ti 2p from that of the electrode and O 1s from that of the monoclinic ZrO₂(010). A mean line is that of the layer's regular inner atoms, with their mean initial state and the mean screening of up to three of them. In the oxide they are those 3 to 5.5 Å from the metal, which screens them more than it would a thick film, and so unevenly that this zero is uncertain by a few tenths of an eV. A shift's initial-state part is that of the core's Kohn–Sham level in the ground state, and its final-state part is the rest, which comes from how the hole is screened. Each binding energy is calculated as a difference from the same line in a gas, and put on an absolute scale by the measured Cl 2p₃/₂ at 207.22 eV in HCl (as given in Jolly, Lawrence Berkeley Laboratory report LBL-2565, 1974, on an old scale that is probably about 0.2 eV low), Ti 2p₃/₂ at 465.4 eV in TiCl₄ (as given in Kahk, Faraday Discuss., 236, 364, 2022) and O 1s at 539.9 eV in H₂O (as given in Huang, J. Chem. Theory Comput., 20, 7990, 2024). A shift uses no measured value. Bader charges are our DFT code's, in r²SCAN, without the hole. Atoms keep their numbers in the clean stack. A depth counts from the plane that divides two layers, which an interface's own atoms can lie on either side of. Added atoms follow the last. A change is an atom's binding energy with the defect, less its own in the clean stack. Places in Å count from the defect's centre, with z across the layers.", "mean_lines_of_the_clean_stack": [{"line": "Ti 2p", "layer": "electrode", "inner_atoms": 12, "of_which_a_hole_counts_in_the_mean": 1, "shift_eV": "the zero", "Ti 2p₃/₂ binding energy from the Fermi level, eV": {"r²SCAN": 455.04, "LAK": 454.92, "PBEsol": 455.49}, "standard_deviation_of_their_initial_state_shifts_in_PBEsol_eV": 0.02}, {"line": "O 1s", "layer": "monoclinic ZrO₂(010)", "inner_atoms": 32, "of_which_a_hole_counts_in_the_mean": 3, "shift_eV": "the zero", "O 1s binding energy from the Fermi level, eV": {"r²SCAN": 530.52, "LAK": 530.48, "PBEsol": 530.59}, "standard_deviation_of_their_initial_state_shifts_in_PBEsol_eV": 0.24, "part of the line that is screening by the other layers, in the continuum model, eV": -0.26}], "the_same_atoms_in_the_clean_stack": [{"atom": "Ti85", "place": "2.2 Å into the electrode from the electrode's outer plane at interface 1", "bonds_angstrom": {"N100": 2.076, "N52": 2.083, "N74": 2.104, "N73": 2.11, "N79": 2.139, "N80": 2.172}, "bader_charge": 1.91, "Ti 2p shift, eV": {"r²SCAN": 0.3, "LAK": 0.32, "PBEsol": 0.24}, "parts_of_PBEsol's_shift_eV": {"initial_state": 0.18, "final_state": 0.06}, "Ti 2p₃/₂ binding energy from the Fermi level, eV": {"r²SCAN": 455.35, "LAK": 455.24, "PBEsol": 455.73}}, {"atom": "O292", "place": "2.1 Å into the monoclinic ZrO₂(010) from the electrode's outer plane at interface 1", "bonds_angstrom": {"Ti103": 1.897, "Zr131": 2.031, "Zr133": 2.301}, "bond_angles_degrees": [101, 109, 148], "bader_charge": -1.22, "O 1s shift, eV": {"r²SCAN": -0.53, "LAK": -0.52, "PBEsol": -0.49}, "parts_of_PBEsol's_shift_eV": {"initial_state": -0.07, "final_state": -0.42}, "O 1s binding energy from the Fermi level, eV": {"r²SCAN": 529.99, "LAK": 529.96, "PBEsol": 530.11}, "its_gain_of_electrons_with_the_hole_in_r²SCAN": 0.0}], "with_the_defect": [{"place": "in the electrode's outer plane at interface 1", "new_bonds_angstrom": {"Ti85–Cl301": 2.49, "Ti103–Cl301": 2.46, "Ti104–O126": 2.02, "Ti104–Cl301": 2.45, "Ti111–Cl301": 2.49, "Ti112–Cl301": 2.5, "Ti118–O124": 2.28}, "atoms_with_a_hole": [{"atom": "Cl301", "which": "added", "place": "in the electrode's outer plane at interface 1", "bonds_angstrom": {"Ti104": 2.448, "Ti103": 2.462, "Ti85": 2.488, "Ti111": 2.492, "Ti112": 2.501}, "bader_charge": -0.75, "Cl 2p₃/₂ binding energy from the Fermi level, eV": {"r²SCAN": 200.31, "LAK": 200.46, "PBEsol": 200.21}}, {"atom": "Ti85", "which": "bonded to the added Cl", "place": "2.4 Å into the electrode from the electrode's outer plane at interface 1", "bonds_angstrom": {"N52": 1.963, "N74": 2.083, "N73": 2.11, "N79": 2.162, "N80": 2.191, "Cl301": 2.488}, "bader_charge": 1.82, "Ti 2p shift, eV": {"r²SCAN": 0.04, "LAK": 0.05, "PBEsol": 0.02}, "parts_of_PBEsol's_shift_eV": {"initial_state": -0.03, "final_state": 0.05}, "Ti 2p₃/₂ binding energy from the Fermi level, eV": {"r²SCAN": 455.09, "LAK": 454.97, "PBEsol": 455.51}, "change_eV": {"r²SCAN": -0.26, "LAK": -0.27, "PBEsol": -0.22}, "parts_of_PBEsol's_change_eV": {"initial_state": -0.22, "final_state": 0.0}}, {"atom": "O292", "which": "2.7 Å from the defect's centre", "place": "2.1 Å into the monoclinic ZrO₂(010) from the electrode's outer plane at interface 1", "bonds_angstrom": {"Zr131": 1.982, "Ti103": 1.992, "Zr133": 2.389}, "bond_angles_degrees": [97, 108, 152], "bader_charge": -1.23, "O 1s shift, eV": {"r²SCAN": -0.77, "LAK": -0.74, "PBEsol": -0.7}, "parts_of_PBEsol's_shift_eV": {"initial_state": -0.26, "final_state": -0.44}, "O 1s binding energy from the Fermi level, eV": {"r²SCAN": 529.76, "LAK": 529.75, "PBEsol": 529.9}, "its_gain_of_electrons_with_the_hole_in_r²SCAN": 0.0, "change_eV": {"r²SCAN": -0.23, "LAK": -0.22, "PBEsol": -0.21}, "parts_of_PBEsol's_change_eV": {"initial_state": -0.2, "final_state": -0.01}}], "near_atoms_angstrom": {"Cl301": [0.0, 0.0, 0.0], "Ti104": [-2.4, 0.24, 0.4], "Ti103": [0.35, 2.41, 0.33], "Ti85": [0.03, -0.02, -2.49], "Ti111": [2.39, -0.68, -0.14], "Ti112": [-0.29, -2.48, -0.1], "O292": [1.05, 1.56, 1.99], "O121": [-1.77, 1.05, 1.94], "N101": [-2.29, -1.83, -0.35], "O290": [-0.31, -2.37, 1.76], "N99": [2.45, 1.65, -0.31], "N74": [-2.01, 0.38, -2.3], "O125": [2.33, -0.99, 1.76], "N73": [0.36, 2.05, -2.32], "N97": [-1.74, 2.59, -0.3], "N79": [2.12, -0.51, -2.27], "N80": [-0.25, -2.19, -2.3]}, "PBEsol's initial-state changes of the near atoms' lines, with no hole, eV": {"Ti104 2p": 0.01, "Ti103 2p": -0.11, "Ti85 2p": -0.22, "Ti111 2p": -0.3, "Ti112 2p": -0.25, "O292 1s": -0.2, "O121 1s": 0.05, "N101 1s": -0.06, "O290 1s": -0.03, "N99 1s": -0.11, "N74 1s": -0.04, "O125 1s": 0.08, "N73 1s": 0.09, "N97 1s": -0.02, "N79 1s": 0.06, "N80 1s": 0.09}}], "agreement_of_the_functionals_on_the_changes": {"margin": 0.1, "all methods": {"on_each_atom's_sign": {"agree": 2, "disagree": 0}, "on_each_pair's_order": {"agree": 0, "disagree": 0, "too_close_to_tell": 1}}, "LAK against r²SCAN": {"on_each_atom's_sign": {"agree": 2, "disagree": 0}, "on_each_pair's_order": {"agree": 0, "disagree": 0, "too_close_to_tell": 1}, "mean_difference": 0.0, "mean_absolute_difference_as_percent_of_the_mean_size": 4.1, "mean_absolute_difference_in_changes_between_atoms_as_percent_of_their_mean_size": null}, "PBEsol against r²SCAN": {"on_each_atom's_sign": {"agree": 2, "disagree": 0}, "on_each_pair's_order": {"agree": 0, "disagree": 0, "too_close_to_tell": 1}, "mean_difference": 0.03, "mean_absolute_difference_as_percent_of_the_mean_size": 12.2, "mean_absolute_difference_in_changes_between_atoms_as_percent_of_their_mean_size": null}}, "median minutes for one hole on 32 CPUs, with each functional starting from the last one's orbitals": {"PBEsol": 14.7, "r²SCAN": 9.7, "LAK": 8.8}, "run_times": ["single points of the ground state in VASP, in PBEsol, then r²SCAN, then LAK, 2 runs (300 atoms): 2,078 to 2,150 s each on 32 vCPUs (AMD EPYC).", "single points with a core hole in VASP, in PBEsol, then r²SCAN, then LAK, 9 runs (300 atoms): 1,349 to 2,770 s each on 32 vCPUs (AMD EPYC)."]}